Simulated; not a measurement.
{"formula": "AlSbSe4", "space_group": "C2/m", "property": "lattice thermal conductivity", "of": {"temperature_K": 300}, "method": {"name": "the phonons' Boltzmann equation with three-phonon, four-phonon and isotope scattering but none by electrons, and wave-like tunnelling between branches, on forces from r²SCAN+rVV10", "program": "The DFT code, phono3py 4.13 and FourPhonon 1.3, with our own scripts for the force constants", "known_error": "In our test on six metals, against the lattice's part in published calculations that have the electrons' scattering, three came within 15% and three were about 2 to 4 times too high, and four carbides and nitrides that we checked for their high values were 4 to 9 times too high."}, "notes": ["The crystal is taken as perfectly ordered, and any mixing of its elements on one kind of site, as in a solid solution, would usually lower the conductivity, and greatly if their masses differ widely.", "The conductivity is a mean over directions, for the perfect lattice as it is at 0 K, whether or not that survives to this temperature.", "The force constants were fitted to the forces in 244 randomly displaced supercells, without the long-range forces of Born charges, which need a gap.", "Across weak bonds the value is the least sure: in three layered crystals, other random supercells moved it by 11 to 24%, and the ratio of the best direction to the worst by up to 37%.", "The strongest bonds set the cubic forces' share, which says little of a loosely held atom.", "The carriers' medians are weighted by the heat that each mode carries, and that of the free path needn't be the product of the other two. These medians follow whichever modes still carry the heat, so more scattering can raise them.", "The carriers' speed along a direction is only its part that way, and the figures that name no direction are of the mean.", "Branches are counted from the lowest at each wavevector.", "The phonons' mesh has 2,090 wavevectors, and a listed mode's share of the heat is that of all its equivalent wavevectors together. The modes nearest Γ also stand for the longer waves that the mesh misses, so their shares, and those of the lowest frequencies, depend on the mesh.", "Tunnelling between branches is in the conductivity, and is left out of the shares of the heat and of the medians.", "The grains' walls are taken to scatter every phonon. The values by axis within one grain include tunnelling.", "An element's sites are numbered in the order in which the structure lists them.", "The heat capacity and the diffusivity too are the vibrations' alone.", "The supercells' electrons are smeared by 0.2 eV, which weakens any anomaly that comes from the Fermi surface.", "Wavevectors q are in the reciprocal axes of the conventional cell.", "The values leave out spin–orbit coupling."], "values": {"conductivity_W_per_m_K": 6.5, "conductivity_by_axis_W_per_m_K": {"a": 1.4, "b": 9.8, "c": 8.5}, "principal_conductivities_W_per_m_K": [1.2, 8.5, 9.8], "isotopically_pure_conductivity_W_per_m_K": 6.6, "conductivity_in_100_nm_grains_W_per_m_K": 4.1, "conductivity_by_axis_within_one_100_nm_grain_W_per_m_K": {"a": 0.7, "b": 6.6, "c": 5.2}, "frequency_below_which_heat_is_carried_in_100_nm_grains_cm-1": {"50%": 63, "90%": 110}, "percent_of_heat_by_the_lowest_three_branches_in_100_nm_grains": 68, "lattice_thermal_diffusivity_mm2_per_s": 4.1, "isochoric_heat_capacity_MJ_per_m3_K": 1.6, "heat_carriers": {"median_free_path_nm": 39, "median_speed_km_per_s": 2.4, "median_lifetime_ps": 13, "percent_of_heat_capacity_that_carries_half_the_heat": 2.3}, "heat_carriers_along_the_best_direction": {"median_speed_km_per_s": 2.1, "median_lifetime_ps": 10, "percent_of_heat_capacity_that_carries_half_the_heat": 2.0}, "heat_carriers_along_the_worst_direction": {"median_speed_km_per_s": 1.2, "median_lifetime_ps": 61, "percent_of_heat_capacity_that_carries_half_the_heat": 0.11}, "frequency_below_which_heat_is_carried_cm-1": {"50%": 48, "90%": 100}, "percent_of_heat_by_frequency_cm-1": {"0 to 20": 11, "20 to 40": 31, "40 to 60": 18, "60 to 80": 17, "80 to 100": 13, "100 to 120": 5, "120 to 140": 2, "over 140": 4}, "percent_of_heat_by_branch": {"1": 17, "2": 26, "3": 35, "4": 12, "5": 5, "6": 1, "7 to 18": 5}, "modes_that_carry_the_most_heat": [{"branch": 3, "at": "q = (0, 0, 1/11)", "equivalent_wavevectors": 2, "frequency_cm-1": 22, "speed_km_per_s": 4.7, "lifetime_ps": 170, "percent_of_heat": 2.9}, {"branch": 3, "at": "q = (1/5, 1/19, 0)", "equivalent_wavevectors": 4, "frequency_cm-1": 23, "speed_km_per_s": 4.2, "lifetime_ps": 68, "percent_of_heat": 1.8}, {"branch": 3, "at": "q = (1/5, 0, −1/11)", "equivalent_wavevectors": 2, "frequency_cm-1": 25, "speed_km_per_s": 4.5, "lifetime_ps": 95, "percent_of_heat": 1.6}, {"branch": 3, "at": "q = (0, 1/19, 0)", "equivalent_wavevectors": 2, "frequency_cm-1": 22, "speed_km_per_s": 4.5, "lifetime_ps": 88, "percent_of_heat": 1.4}, {"branch": 3, "at": "q = (1/5, 0, 1/11)", "equivalent_wavevectors": 2, "frequency_cm-1": 24, "speed_km_per_s": 4.2, "lifetime_ps": 100, "percent_of_heat": 1.2}, {"branch": 3, "at": "q = (1/5, 0, 0)", "equivalent_wavevectors": 2, "frequency_cm-1": 13, "speed_km_per_s": 2.3, "lifetime_ps": 240, "percent_of_heat": 1.1}, {"branch": 3, "at": "q = (0, 1/19, 1/11)", "equivalent_wavevectors": 4, "frequency_cm-1": 31, "speed_km_per_s": 4.5, "lifetime_ps": 38, "percent_of_heat": 1.1}, {"branch": 3, "at": "q = (1/5, 1/19, −1/11)", "equivalent_wavevectors": 4, "frequency_cm-1": 32, "speed_km_per_s": 4.4, "lifetime_ps": 40, "percent_of_heat": 1.1}], "heat_capacity_weighted_anharmonic_linewidth_percent_of_frequency": 2.1, "cubic_forces_at_classical_thermal_displacements_percent_of_harmonic": 18, "four_phonon_percent_of_heat_carrying_phonons_scattering": 5, "tunnelling_percent_of_conductivity": 1}, "structure": {"cell": {"a": 12.52, "b": 3.715, "c": 6.394, "beta": 98.63}, "sites": [["Al", "2a", 0, 0, 0], ["Sb", "2d", 0, 0.5, 0.5], ["Se", "4i", 0.1267, 0, 0.3561], ["Se", "4i", 0.3807, 0, 0.1222]], "relaxed_in": "r²SCAN+rVV10", "starting_structure": "a calculated one from the Alexandria database"}, "ground_state": {"method": "r²SCAN+rVV10", "program": "dft", "energy_above_hull_meV_per_atom": 67, "magnetic_order": "none"}, "notes_on_the_results": {"notes": ["The direction of the lowest principal value lies 1° from the normal to b and c.", "In r²SCAN+rVV10 the crystal has no gap, or one of under 0.1 eV. Heat that electrons carry, which is most of a good metal's, is left out, and so is their scattering of phonons. In our test, InAs, InSb and black phosphorus, whose calculated gaps are under 0.1 eV, came within 13% of their measured conductivities. Cu, TiC and θ-TaN came within 15% of the lattice's part in published calculations that have that scattering, but W was 4 times as high. Al was about 2 to 3.5 times as high as published even without it. TiN, HfN, TaC and NbC, which were checked for their high values, were 4 to 9 times as high as published lattice parts.", "The conductivity would be 6% higher without four-phonon scattering, and 8% lower in the relaxation-time approximation.", "Our own correction for the longest sound waves, which phono3py's mesh samples poorly, gives 8% of the conductivity.", "By the fitted force constants, the lowest optical mode at Γ is 85 cm⁻¹, moving the atoms mostly along b, with 65% of its kinetic energy on Se (51% on Se2 and 14% on Se1) and 28% on Sb; and the lowest mode of the waves that double the cell, at the zone-boundary point q = (1, 0, 0), is 17 cm⁻¹, moving the atoms mostly along b, with 68% of its kinetic energy on Se (36% on Se2 and 32% on Se1) and 26% on Sb. Under 40 cm⁻¹ the fit can be off by tens of cm⁻¹, and can hide a weak instability. A mode can be low because its atoms are heavy, so these shares needn't show which atom is held most loosely.", "A separate calculation of its harmonic spectrum, by frozen waves, found no imaginary mode at its own wavevectors."]}, "run_times": {"this_property": ["Drawing of randomly displaced supercells: 1 s on 4 vCPUs (Intel Xeon).", "r²SCAN+rVV10 single point, 248 runs: from 5 s (18 atoms, 36 k-points) to 62 s (30 atoms, 3×3×3 k-mesh) on 16 vCPUs, summing to 68 min.", "phono3py and FourPhonon, phonon Boltzmann transport with three-phonon scattering and randomly sampled four-phonon processes, after a fit of force constants to given forces (6 atoms, 2,090 three-phonon q-points): 4.8 min on 16 vCPUs (AMD EPYC).", "Together these used 19 vCPU-hours."]}}